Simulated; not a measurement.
{"material": "Ir(001) on Na₂O(111) (antifluorite structure)", "family": "metal films on oxides and halides", "design": {"metal": "Ir(001)", "substrate": "Na2O(111)"}, "interface": "Ir(001) on Na₂O(111) (antifluorite structure)", "metal_structure": "fcc", "model": "A clean film on a clean face, at 0 K. It is strained to a common cell with at least six of its atoms to a layer, and never to a smaller one or a multiple of that, even where the two lattices match, so it usually meets the face at many different sites. The work of adhesion is the work to part them, or twice the metal's surface energy if that is less. The contact angle follows from it by the Young–Dupré equation.", "method": "r²SCAN+rVV10 with PAW at 450 eV, in the DFT code. The learned potential PET-MAD searched for the face's reconstruction and the film's placing, and DFT relaxed the lowest that it found, with the ceramic's lower half held and the film's outer layers rigid. There is no dipole correction. Each material's crystal and surface energy, and an insulator's band edges, were calculated once beforehand, and aren't among this design's timed runs.", "check_against_measurements": {"summary": "The work of adhesion was compared with published wetting, mostly read at second hand (Harding 1970, Ogino 1973, Li 1992, Gladkikh 2015, and others). Nearly all is of liquid drops, whose works were divided by 0.78, the median ratio of the liquids' measured tensions to the calculated surface energies. On 46 pairs, changes were 0.73 J/m² off, against 0.84 for predicting none, but changes of substrate alone were no better than predicting none, and Fe, Co and Ni on silica came out about 1 J/m² too low. So the least change is supported only for a change of metal. A single contact angle, fitted to all pairs, does better, at 0.60. Pairs that reacted in the laboratory were left out, though some are allowed here, such as Ti on MgO. The angle was not scored, and the height and the barrier are unchecked. Three pairs that were found later, on Y₂O₃ and BaTiO₃, were missed by 0.4 to 0.6 J/m², and leave those figures nearly as they are. Only 16 of the listed crystals were compared, so the rest are unchecked, as are films of Sb, Bi and compounds.", "properties": {"work of adhesion": {"bar": "missed, with an error in a change of 0.73 J/m² where at most 0.45 was allowed, and 73% of signs right where 80% were needed", "least_change_taken_as_resolved": "0.8 J/m²"}}, "failed": {"a work of adhesion's change between two substrates": "an error in a change of 0.68 J/m², against a bar of 0.45 and 0.60 for predicting no change"}}, "known_limit": "The work to part is the strained film's, while the metal's surface energy is the unstrained one. The contact angle, the cap on the work of adhesion and any interface energy therefore mix the two, and may be biased where the strain changes the film's area by over 5%, as it does in this cell. The size of that bias wasn't calculated.", "work_of_adhesion_J_per_m2": 0.83, "work_to_part_J_per_m2": 0.83, "work_to_part_before_sides_relax_J_per_m2": 0.93, "work_to_part_by_PET_MAD_J_per_m2": 0.46, "contact_angle_degrees": 140, "metal_surface_energy_J_per_m2": 3.55, "ceramic_surface_energy_mean_of_both_faces_J_per_m2": 0.49, "first_layer_above_highest_ceramic_atom_angstrom": 2.81, "first_layer_to_nearest_ceramic_atom": {"Ir–Na": {"least_angstrom": 2.96, "mean_angstrom": 3.18}, "Ir–O": {"least_angstrom": 3.81, "mean_angstrom": 4.12}}, "in_the_top_angstrom_of_a_cell_of_the_bare_face": "1 Na and 1 O", "area_angstrom2": 103.9, "film_principal_strains": [-0.0102, -0.0476], "angle_as_laid_between_film_shortest_in_plane_bond_and_face_shortest_repeat_degrees": 0.0, "k_mesh": [3, 2, 1], "electron_barrier_with_HSE06_edges_eV": 2.59, "ceramic_HSE06_gap_on_its_mesh_eV": 3.55, "barrier_range_over_the_middle_atoms_eV": 0.18, "barrier_definition": "The bulk's HSE06 conduction edge, lined up on the electrostatic potential at the slab's middle atoms, less the slab's r²SCAN+rVV10 Fermi level. The range is the span of those atoms' line-ups. That span is between single sites of a thin, relaxed slab, and isn't the mean's error. In 173 test designs the innermost atoms alone moved the mean by at most about 0.25 eV.", "bulk_HSE06_and_r2SCAN_edges_seconds_on_16_CPUs": 11, "crystals": ["Na₂O is indexed in Fm-3m, with a = 5.478 Å, as DFT relaxed it. It started from the Crystallography Open Database's entry 1010876, which PET-MAD relaxed first."], "structure_relaxed_by_PET_MAD": {"cell_angstrom": [[7.747, 0.0, 0.0], [0.0, 13.418, 0.0], [0.0, 0.0, 27.771]], "elements": ["Na", "Na", "Na", "Na", "Na", "Na", "Na", "Na", "O", "O", "O", "O", "O", "O", "O", "O", "Na", "Na", "Na", "Na", "Na", "Na", "Na", "Na", "Na", "Na", "Na", "Na", "Na", "Na", "Na", "Na", "O", "O", "O", "O", "O", "O", "O", "O", "Na", "Na", "Na", "Na", "Na", "Na", "Na", "Na", "Na", "Na", "Na", "Na", "Na", "Na", "Na", "Na", "O", "O", "O", "O", "O", "O", "O", "O", "Na", "Na", "Na", "Na", "Na", "Na", "Na", "Na", "Ir", "Ir", "Ir", "Ir", "Ir", "Ir", "Ir", "Ir", "Ir", "Ir", "Ir", "Ir", "Ir", "Ir", "Ir", "Ir", "Ir", "Ir", "Ir", "Ir", "Ir", "Ir", "Ir", "Ir", "Ir", "Ir", "Ir", "Ir", "Ir", "Ir", "Ir", "Ir", "Ir", "Ir", "Ir", "Ir", "Ir", "Ir", "Ir", "Ir", "Ir", "Ir", "Ir", "Ir", "Ir", "Ir", "Ir", "Ir", "Ir", "Ir", "Ir", "Ir", "Ir", "Ir", "Ir", "Ir", "Ir", "Ir", "Ir", "Ir"], "positions_angstrom": [[3.872, 8.944, 5.5], [5.809, 12.298, 5.5], [3.872, 2.235, 5.5], [5.809, 5.589, 5.5], [7.745, 8.944, 5.5], [1.935, 12.298, 5.5], [7.745, 2.235, 5.5], [1.935, 5.589, 5.5], [1.935, 7.826, 6.307], [3.872, 11.18, 6.307], [1.935, 1.116, 6.307], [3.872, 4.471, 6.307], [5.809, 7.826, 6.307], [7.746, 11.18, 6.307], [5.809, 1.116, 6.307], [7.745, 4.471, 6.307], [7.745, 6.707, 7.095], [1.935, 10.062, 7.095], [7.745, 13.416, 7.095], [1.935, 3.353, 7.095], [3.872, 6.707, 7.095], [5.809, 10.062, 7.095], [3.872, 13.416, 7.095], [5.809, 3.353, 7.095], [1.936, 7.827, 8.681], [3.873, 11.181, 8.681], [1.936, 1.118, 8.681], [3.873, 4.472, 8.681], [5.81, 7.827, 8.681], [7.747, 11.181, 8.681], [5.81, 1.118, 8.681], [7.747, 4.472, 8.681], [0.0, 6.709, 9.472], [1.937, 10.064, 9.472], [0.0, 0.0, 9.472], [1.937, 3.354, 9.472], [3.873, 6.709, 9.472], [5.81, 10.064, 9.472], [3.873, 0.0, 9.472], [5.81, 3.354, 9.472], [3.873, 8.946, 10.295], [5.814, 12.297, 10.295], [3.872, 2.24, 10.299], [5.815, 5.587, 10.297], [7.747, 8.945, 10.294], [1.931, 12.296, 10.296], [7.747, 2.226, 10.3], [1.932, 5.587, 10.297], [7.747, 6.728, 11.926], [1.932, 10.05, 11.92], [7.745, 13.398, 11.944], [1.924, 3.362, 11.94], [3.873, 6.715, 11.909], [5.813, 10.05, 11.918], [3.872, 13.405, 11.912], [5.821, 3.362, 11.937], [3.872, 8.937, 12.628], [5.802, 12.281, 12.619], [3.872, 2.236, 12.61], [5.806, 5.605, 12.621], [7.745, 8.941, 12.625], [1.94, 12.281, 12.619], [7.744, 2.233, 12.614], [1.938, 5.605, 12.621], [1.978, 7.816, 13.616], [3.874, 11.152, 13.562], [1.962, 1.116, 13.565], [3.875, 4.497, 13.575], [5.771, 7.819, 13.611], [7.745, 11.117, 13.611], [5.784, 1.117, 13.566], [7.745, 4.542, 13.62], [11.606, 22.558, 16.443], [11.606, 19.868, 16.45], [11.606, 17.179, 16.495], [11.606, 14.496, 16.474], [11.607, 25.241, 16.5], [9.022, 22.558, 16.46], [9.02, 19.869, 16.459], [9.031, 17.174, 16.466], [9.02, 14.498, 16.505], [9.03, 25.242, 16.466], [14.192, 22.558, 16.462], [14.193, 19.868, 16.459], [14.182, 17.174, 16.466], [14.193, 14.497, 16.505], [14.184, 25.242, 16.465], [12.898, 23.892, 18.383], [12.897, 21.214, 18.375], [12.897, 18.531, 18.381], [12.896, 15.844, 18.396], [12.898, 13.165, 18.396], [10.315, 23.892, 18.383], [10.315, 21.214, 18.376], [10.314, 18.531, 18.38], [10.315, 15.844, 18.398], [10.315, 13.166, 18.396], [7.732, 23.904, 18.382], [7.732, 21.21, 18.375], [7.732, 18.526, 18.383], [7.732, 15.854, 18.39], [7.732, 13.154, 18.396], [11.605, 22.555, 20.353], [11.605, 19.872, 20.353], [11.605, 17.188, 20.353], [11.605, 14.504, 20.353], [11.605, 25.239, 20.353], [9.023, 22.555, 20.353], [9.023, 19.872, 20.353], [9.023, 17.188, 20.353], [9.023, 14.504, 20.353], [9.023, 25.239, 20.353], [14.187, 22.555, 20.353], [14.187, 19.872, 20.353], [14.187, 17.188, 20.353], [14.187, 14.504, 20.353], [14.187, 25.239, 20.353], [12.896, 23.897, 22.271], [12.896, 21.213, 22.271], [12.896, 18.53, 22.271], [12.896, 15.846, 22.271], [12.896, 13.163, 22.271], [10.314, 23.897, 22.271], [10.314, 21.213, 22.271], [10.314, 18.53, 22.271], [10.314, 15.846, 22.271], [10.314, 13.163, 22.271], [7.731, 23.897, 22.271], [7.731, 21.213, 22.271], [7.731, 18.53, 22.271], [7.731, 15.846, 22.271], [7.731, 13.163, 22.271]]}, "structure_relaxed_by_DFT": {"cell_angstrom": [[7.747, 0.0, 0.0], [0.0, 13.418, 0.0], [0.0, 0.0, 27.771]], "elements": ["Na", "Na", "Na", "Na", "Na", "Na", "Na", "Na", "O", "O", "O", "O", "O", "O", "O", "O", "Na", "Na", "Na", "Na", "Na", "Na", "Na", "Na", "Na", "Na", "Na", "Na", "Na", "Na", "Na", "Na", "O", "O", "O", "O", "O", "O", "O", "O", "Na", "Na", "Na", "Na", "Na", "Na", "Na", "Na", "Na", "Na", "Na", "Na", "Na", "Na", "Na", "Na", "O", "O", "O", "O", "O", "O", "O", "O", "Na", "Na", "Na", "Na", "Na", "Na", "Na", "Na", "Ir", "Ir", "Ir", "Ir", "Ir", "Ir", "Ir", "Ir", "Ir", "Ir", "Ir", "Ir", "Ir", "Ir", "Ir", "Ir", "Ir", "Ir", "Ir", "Ir", "Ir", "Ir", "Ir", "Ir", "Ir", "Ir", "Ir", "Ir", "Ir", "Ir", "Ir", "Ir", "Ir", "Ir", "Ir", "Ir", "Ir", "Ir", "Ir", "Ir", "Ir", "Ir", "Ir", "Ir", "Ir", "Ir", "Ir", "Ir", "Ir", "Ir", "Ir", "Ir", "Ir", "Ir", "Ir", "Ir", "Ir", "Ir", "Ir", "Ir"], "positions_angstrom": [[3.872, 8.944, 5.5], [5.809, 12.298, 5.5], [3.872, 2.235, 5.5], [5.809, 5.589, 5.5], [7.745, 8.944, 5.5], [1.935, 12.298, 5.5], [7.745, 2.235, 5.5], [1.935, 5.589, 5.5], [1.935, 7.826, 6.307], [3.872, 11.18, 6.307], [1.935, 1.116, 6.307], [3.872, 4.471, 6.307], [5.809, 7.826, 6.307], [7.746, 11.18, 6.307], [5.809, 1.116, 6.307], [7.745, 4.471, 6.307], [7.745, 6.707, 7.095], [1.935, 10.062, 7.095], [7.745, 13.416, 7.095], [1.935, 3.353, 7.095], [3.872, 6.707, 7.095], [5.809, 10.062, 7.095], [3.872, 13.416, 7.095], [5.809, 3.353, 7.095], [1.936, 7.827, 8.681], [3.873, 11.181, 8.681], [1.936, 1.118, 8.681], [3.873, 4.472, 8.681], [5.81, 7.827, 8.681], [7.747, 11.181, 8.681], [5.81, 1.118, 8.681], [7.747, 4.472, 8.681], [0.0, 6.709, 9.472], [1.937, 10.064, 9.472], [0.0, 0.0, 9.472], [1.937, 3.354, 9.472], [3.873, 6.709, 9.472], [5.81, 10.064, 9.472], [3.873, 0.0, 9.472], [5.81, 3.354, 9.472], [3.873, 8.952, 10.278], [5.817, 12.298, 10.278], [3.874, 2.238, 10.279], [5.817, 5.593, 10.279], [7.747, 8.945, 10.276], [1.93, 12.298, 10.278], [7.747, 2.23, 10.278], [1.93, 5.593, 10.279], [7.748, 6.728, 11.932], [1.931, 10.054, 11.918], [7.748, 13.404, 11.944], [1.93, 3.365, 11.926], [3.874, 6.72, 11.898], [5.816, 10.054, 11.917], [3.874, 13.404, 11.908], [5.818, 3.365, 11.925], [3.874, 8.943, 12.62], [5.809, 12.284, 12.606], [3.874, 2.235, 12.595], [5.81, 5.609, 12.606], [7.747, 8.95, 12.611], [1.939, 12.285, 12.606], [7.748, 2.238, 12.595], [1.938, 5.609, 12.606], [1.975, 7.823, 13.648], [3.875, 11.15, 13.596], [1.967, 1.122, 13.594], [3.876, 4.52, 13.602], [5.774, 7.824, 13.645], [7.746, 11.128, 13.636], [5.781, 1.122, 13.592], [7.747, 4.525, 13.646], [11.599, 22.551, 16.428], [11.599, 19.858, 16.454], [11.599, 17.18, 16.481], [11.599, 14.496, 16.459], [11.599, 25.24, 16.484], [9.016, 22.552, 16.452], [9.017, 19.86, 16.449], [9.017, 17.175, 16.468], [9.015, 14.501, 16.488], [9.019, 25.238, 16.452], [14.181, 22.552, 16.453], [14.181, 19.86, 16.448], [14.181, 17.175, 16.467], [14.184, 14.501, 16.489], [14.179, 25.238, 16.451], [12.89, 23.884, 18.333], [12.891, 21.209, 18.328], [12.89, 18.526, 18.338], [12.891, 15.838, 18.349], [12.891, 13.159, 18.347], [10.309, 23.884, 18.333], [10.308, 21.209, 18.329], [10.309, 18.526, 18.338], [10.308, 15.837, 18.349], [10.309, 13.159, 18.347], [7.726, 23.896, 18.335], [7.726, 21.203, 18.325], [7.726, 18.524, 18.34], [7.726, 15.847, 18.35], [7.726, 13.145, 18.345], [11.6, 22.549, 20.327], [11.6, 19.866, 20.327], [11.6, 17.182, 20.327], [11.6, 14.499, 20.327], [11.6, 25.233, 20.327], [9.018, 22.549, 20.327], [9.018, 19.866, 20.327], [9.018, 17.182, 20.327], [9.018, 14.499, 20.327], [9.018, 25.233, 20.327], [14.182, 22.549, 20.327], [14.182, 19.866, 20.327], [14.182, 17.182, 20.327], [14.182, 14.499, 20.327], [14.182, 25.233, 20.327], [12.891, 23.891, 22.244], [12.891, 21.208, 22.244], [12.891, 18.524, 22.244], [12.891, 15.84, 22.244], [12.891, 13.157, 22.244], [10.309, 23.891, 22.244], [10.309, 21.208, 22.244], [10.309, 18.524, 22.244], [10.309, 15.84, 22.244], [10.309, 13.157, 22.244], [7.727, 23.891, 22.244], [7.727, 21.208, 22.244], [7.727, 18.524, 22.244], [7.727, 15.84, 22.244], [7.727, 13.157, 22.244]]}, "notes_on_the_results": {"warnings": ["The ceramic's highest atom, from which the height is taken, is one Na that stands 0.20 Å higher than the top of the bare face. It needn't have risen alone."]}, "run_times": ["search of a film's placings with PET-MAD (132 atoms): 72 s on 16 vCPUs (AMD EPYC).", "r²SCAN+rVV10 relaxation of a slab, 5 runs (60 to 132 atoms): 28 to 246 s each on 16 vCPUs (AMD EPYC, Intel Xeon).", "r²SCAN+rVV10 levels of a slab (132 atoms): 108 s on 16 vCPUs (AMD EPYC)."]}